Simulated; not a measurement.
{"formula": "AgAsO3", "space_group": "C2/m", "property": "Seebeck coefficient against doping and temperature", "of": {"carriers": "electrons"}, "method": {"name": "Boltzmann equation at a constant relaxation time, on r²SCAN's bands with spin–orbit coupling", "program": "The DFT code and BoltzTraP2 26.3.1", "known_error": "In our tests on 18 doped crystals with gaps under 1 eV in r²SCAN, it missed 76 measured coefficients by 24 μV/K in the median, and nine in ten by under 100."}, "notes": ["BoltzTraP2 interpolated the bands from 274 k-points that symmetry leaves distinct, and misses further points near the edges by about 1 meV.", "Each mass is that of one parabolic band with as many electrons and the same conductivity or Seebeck coefficient. Those are of the electrons alone, and count the undoped crystal's own among them.", "The values without an axis are for grains of all orientations side by side. In so low a symmetry the axes are the conductivity's principal ones, which are found anew at each doping and temperature.", "While one sign of carrier conducts, the coefficient depends on how the relaxation time changes with energy, and not on its length. The second set of values has scattering in proportion to the density of states, which in doped crystals missed measurements by more, nearly always falling short, and sometimes had the wrong sign.", "The highest power factor is sought among the dopings of 10¹⁷ to 10²¹ per cm³ that give the coefficient the carriers' own sign, and leave the Fermi level within 0.5 eV of the gap.", "Doping only moves the Fermi level in the static crystal's bands, which is crude at 10²¹ per cm³. Phonon drag and polarons are left out, and whether the crystal can be so doped or so heated isn't calculated.", "The remaining notes are on the crystal's structure and ground state.", "r²SCAN puts Cu's and Ag's filled d levels too high, so such a compound's gap is typically 0.8 to 1.5 eV too narrow, and can close."], "caution": "Some of these results are doubtful; see the notes after them.", "structure": {"cell": {"a": 4.998, "b": 8.443, "c": 6.243, "beta": 112.3}, "sites": [["Ag", "4i", 0.2101, 0, 0.4165], ["As", "4g", 0, 0.3299, 0], ["O", "4i", 0.3041, 0, 0.8196], ["O", "8j", 0.2218, 0.3085, 0.8219]], "relaxed_in": "r²SCAN", "starting_structure": "a calculated one from the Open Quantum Materials Database"}, "values": {"net_doping_per_cm3": [1e+18, 1e+19, 1e+20, 1e+21], "seebeck_coefficient_microvolt_per_K": {"300 K": [-336, -154, -43, null], "600 K": [-427, -235, -84, null], "900 K": [-411, -286, -119, null]}, "seebeck_coefficient_with_scattering_by_density_of_states_microvolt_per_K": {"300 K": [-285, -114, -23, null], "600 K": [-375, -186, -49, null], "900 K": [-405, -234, -75, null]}, "seebeck_coefficient_by_axis_microvolt_per_K": {"best conducting": {"300 K": [-336, -154, -44, null], "600 K": [-428, -236, -85, null], "900 K": [-386, -288, -120, null]}, "second": {"300 K": [-337, -155, -43, null], "600 K": [-427, -235, -83, null], "900 K": [-453, -286, -118, null]}, "third": {"300 K": [-335, -153, -43, null], "600 K": [-425, -234, -83, null], "900 K": [-394, -284, -118, null]}}, "conductivity_over_relaxation_time_1e18_per_ohm_m_s": {"300 K": [0.093, 0.92, 8.2, null], "600 K": [0.089, 0.88, 8.0, null], "900 K": [0.11, 0.85, 7.8, null]}, "conductivity_over_relaxation_time_by_axis_1e18_per_ohm_m_s": {"best conducting": {"300 K": [0.097, 0.96, 8.6, null], "600 K": [0.093, 0.92, 8.5, null], "900 K": [0.12, 0.89, 8.3, null]}, "second": {"300 K": [0.097, 0.95, 8.5, null], "600 K": [0.093, 0.92, 8.3, null], "900 K": [0.11, 0.88, 8.1, null]}, "third": {"300 K": [0.087, 0.85, 7.4, null], "600 K": [0.082, 0.81, 7.2, null], "900 K": [0.11, 0.77, 7.1, null]}}, "undoped_seebeck_coefficient_microvolt_per_K": {"600 K": -442, "900 K": -326}, "undoped_seebeck_coefficient_with_scattering_by_density_of_states_microvolt_per_K": {"600 K": -695, "900 K": -463}, "undoped_seebeck_coefficient_by_axis_microvolt_per_K": {"best conducting": {"600 K": -140, "900 K": -138}, "second": {"600 K": -586, "900 K": -404}, "third": {"600 K": -717, "900 K": -493}}, "undoped_conductivity_over_relaxation_time_1e18_per_ohm_m_s": {"600 K": 0.0023, "900 K": 0.061}, "undoped_conductivity_over_relaxation_time_by_axis_1e18_per_ohm_m_s": {"best conducting": {"600 K": 0.0028, "900 K": 0.072}, "second": {"600 K": 0.0021, "900 K": 0.056}, "third": {"600 K": 0.002, "900 K": 0.055}}, "undoped_carriers_of_each_sign_per_cm3": {"600 K": 2.1e+16, "900 K": 6.1e+17}, "fermi_level_above_the_conduction_band_bottom_eV": {"300 K": [-0.03, 0.05, 0.25, null], "600 K": [-0.13, 0.01, 0.24, null], "900 K": [-0.22, -0.05, 0.22, null]}, "conductivity_mass_in_electron_masses": {"300 K": [0.3, 0.31, 0.35, null], "600 K": [0.32, 0.32, 0.35, null], "900 K": [0.33, 0.33, 0.36, null]}, "seebeck_mass_in_electron_masses": {"300 K": [0.29, 0.29, 0.31, null], "600 K": [0.3, 0.3, 0.32, null], "900 K": [0.3, 0.31, 0.32, null]}, "highest_power_factor_over_relaxation_time_1e10_W_per_m_K2_s": {"300 K": 2.2, "600 K": 6.1, "900 K": 11}, "doping_at_that_power_factor_per_cm3": {"300 K": 1e+19, "600 K": 4e+19, "900 K": 8e+19}, "seebeck_coefficient_at_that_power_factor_microvolt_per_K": {"300 K": -131, "600 K": -132, "900 K": -133}, "gap_of_these_bands_eV": 0.84}, "ground_state": {"method": "r²SCAN", "program": "dft", "energy_above_hull_meV_per_atom": 7, "magnetic_order": "none"}, "notes_on_the_results": {"notes": ["The undoped crystal's own electrons and holes change the coefficient by 10 μV/K or more up to 10¹⁸ per cm³ at 900 K, and the second set's often at heavier doping and lower temperature too. Those values hang on the gap, and on giving electrons and holes the same relaxation time. r²SCAN usually makes a gap too narrow. HSE06 gives these bands a gap of 1.97 eV.", "The bands have a gap of 0.84 eV, against a gap of 0.87 eV without spin–orbit coupling.", "Within 0.3 eV of their bottom, the conduction bands have minima at Γ (one valley).", "The undoped values hang on the gap, and the coefficient above all on the assumption that electrons and holes have the same relaxation time. At 600 K they hold only for a perfect crystal, since a real one's defects can outnumber so few carriers. At 300 K the gap is too wide for the sums to give them.", "A null Seebeck coefficient at one doping is where the Fermi level would lie over 0.5 eV beyond the gap, which wasn't calculated.", "The remaining notes are on the crystal's structure and ground state.", "The crystal lies 7 meV per atom above another structure of this formula, one from the Materials Project in space group R-3."]}, "run_times": {"this_property": ["r²SCAN+SOC single point with band energies, 3 runs (10 atoms, 180 k-points): from 17 s (bands at 42 k-points) to 25 s (bands at 146 k-points) on 16 vCPUs (AMD EPYC), summing to 60 s.", "BoltzTraP2, band interpolation and Boltzmann transport (10 atoms, 6 bands, 274 irreducible k-points): 11 s on 4 vCPUs (AMD EPYC).", "BoltzTraP2, band interpolation and search for valleys (10 atoms, 6 bands, 274 irreducible k-points): 7 s on 4 vCPUs (AMD EPYC).", "Together these used 17 vCPU-minutes."]}}